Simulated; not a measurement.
{"formula": "Na2HfSi2O7", "space_group": "P-1", "property": "point defect", "of": {"defect": "Al on Hf's site"}, "method": {"name": "HSE06 supercell at one k-point, with the atoms held where r²SCAN left them after a search in PBEsol, and corrected for its size", "program": "VASP 6.6.1, with our DFT code for the band gap and the permittivities, and pydefect 0.10.1 for the correction", "known_error": "Only two deep acceptors' levels were checked, which were 0.06 and 0.13 eV deeper than measured; it binds localised holes less deeply than our study in r²SCAN, by up to 2 eV in the widest gaps."}, "notes": ["Charges from +1 to −1 were calculated, in a supercell of 96 atoms whose images lie 10.6 Å apart. There, at one mean-value k-point, away from Γ, VASP relaxed ten defect structures with PBEsol, and then, with r²SCAN, the best at each charge that the defect held. A relaxation stops, often at its first step in the second functional, once it is predicted to gain under 4 meV more in the first or 8 meV in the second, and that gain is counted. One that runs out of steps may have up to 50 meV left. The size correction (after Kumagai and Oba) uses a static permittivity of 8.0 to 12.0 by axis.", "Only the nearest neighbours are listed, so longer bonds may be left out.", "The remaining notes are on the crystal's structure and ground state.", "The gap in r²SCAN is typically 20 to 30% too narrow, by our tests."], "caution": "Some of these results are doubtful; see the notes after them.", "values": {"host_band_gap_eV": 6.48, "stable_charges": [0, -1], "further_charges_may_be_stable": true, "transition_levels": [{"charges": "0/-1", "above_valence_band_eV": 1.06, "below_conduction_band_eV": 5.42}]}, "structure": {"cell": {"a": 5.43, "b": 6.558, "c": 8.839, "alpha": 70.98, "beta": 87.72, "gamma": 86.04}, "sites": [["Na", "2i", 0.2399, 0.3875, 0.1057], ["Na", "2i", 0.2604, 0.1539, 0.5072], ["Hf", "2i", 0.2783, 0.7925, 0.2725], ["Si", "2i", 0.1867, 0.5606, 0.6643], ["Si", "2i", 0.2737, 0.8516, 0.8549], ["O", "2i", 0.0363, 0.0092, 0.7863], ["O", "2i", 0.0978, 0.5062, 0.326], ["O", "2i", 0.2196, 0.6139, 0.8348], ["O", "2i", 0.2167, 0.7804, 0.5138], ["O", "2i", 0.3218, 0.7849, 0.0438], ["O", "2i", 0.3879, 0.3713, 0.6627], ["O", "2i", 0.4738, 0.0701, 0.2463]], "relaxed_in": "r²SCAN", "starting_structure": "a calculated one from the Materials Cloud three-dimensional crystals database, as copied in the data set Massive Atomic Diversity"}, "ground_state": {"method": "r²SCAN", "program": "our DFT code", "energy_above_hull_meV_per_atom": 0, "magnetic_order": "none"}, "notes_on_the_results": {"notes": ["VASP then ran HSE06 on two of the defect's structures and on the perfect cell, with the atoms held. Those are the states that were stable in r²SCAN or might become so, and the hybrid hasn't tested any other charge. The valence-band top is the perfect cell's highest level, moved by r²SCAN's step from its k-point to the true top, and the gap of 6.5 eV is HSE06's by our DFT code. These values leave out spin–orbit coupling, which hardly changes the ground state's gap.", "As the Fermi level rises through the gap, the defect's charge goes from 0 to −1. (0/−1) lies 1.06 eV above the valence-band top and 5.42 eV below the conduction-band bottom. No positive state was found to be stable in the gap (but no starting structure put a second hole into the first one's distortion).", "Counting from the valence-band top, the study from r²SCAN's energies, in the same gap, has (0/−1) at 2.03 eV. That study's energy at a charge of 0 isn't plain r²SCAN's, whose self-interaction tends to spread a carrier. The trapped hole's energy is taken from its orbital, as calculated in the same structure without that carrier.", "At a charge of −1, it has 6 O at 1.91 to 2.02 Å, where Hf had 6 O at 2.04 to 2.12 Å. At a charge of 0, with one unpaired electron and 80% of the atoms' spin on one O, it has 6 O at 1.82 to 2.24 Å, where Hf had 6 O at 2.04 to 2.12 Å.", "With self-interaction taken out, the study in r²SCAN traps a hole 2.03 eV from the valence-band top, at a charge of 0. Methods can differ by half an eV or more on such a carrier, even on one structure.", "HSE06 often makes so wide a gap too narrow, by a few tenths of an eV or, in the widest, by over 2 eV, so levels may lie further from one edge or both than is given, and one just inside the true gap may be missed."]}, "run_times": {"this_property": ["Our DFT code, r²SCAN single point (24 atoms, 45 k-points): 7 s on 16 vCPUs (AMD EPYC).", "Our DFT code, HSE06 single point (24 atoms, 18 k-points): 53 s on 16 vCPUs (AMD EPYC).", "Our DFT code, r²SCAN single point with band energies (24 atoms, 72 k-points, bands at 4 k-points): 9 s on 16 vCPUs (AMD EPYC).", "Our DFT code, r²SCAN DFPT Γ-point phonons, permittivity and Born charges with their ground state (24 atoms, 45 k-points, further k-points of its own for the field's response): 70 s on 16 vCPUs (AMD EPYC).", "pydefect, finite-size charge corrections, 19 runs: 2 to 3 s each on 4 vCPUs, summing to 41 s.", "Its runs, timed or not, include those on the perfect crystal, and the semilocal search for the defect's structures."]}}